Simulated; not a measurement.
{"formula": "C8H7N3O3S", "space_group": "P-1", "property": "relaxed structure and formation energy", "method": {"name": "r²SCAN+rVV10", "program": "dft", "known_error": "On molecular and organic crystals with hydrogen in our tests, none with a Hubbard U, it put 14 formation energies 0.1 eV per atom below their measured enthalpies, and made volumes 5% too small, on average. Its competing phases and elements may have used any of our builds. Put on one zero, their energies agreed within 0.13 meV per atom in nine of ten, but about one magnetic run in fifty ended in another state."}, "notes": ["DFT took every step of the relaxation. No distortion of lower symmetry was looked for, except any that an order of spins or orbitals brings, so the crystal may be unstable against one.", "The hull is built from a list of measured and predicted phases of these elements, in the same method. Most of those were relaxed by a learned potential and then loosely by DFT, which in a few left the potential's cell as it was.", "The formation energy leaves out zero-point energy, which matters with so much hydrogen.", "The cohesive energy is relative to free atoms, and not to free molecules.", "An organic compound can lie far above the hull and still keep, since its bonds change only over high barriers.", "The groups are judged by their atoms' distances, and leave out bonds to metals.", "A label such as C1 counts that element's sites, in the structure's order.", "The formation energy is relative to graphite, H₂ molecules, O₂ molecules, N₂ molecules and orthorhombic S₈.", "Our list of phases has no other structure of this formula, so none was compared.", "In a crystal of molecules, the gap in r²SCAN+rVV10 was typically 35 to 45% narrower than by G₀W₀ in our tests."], "caution": "Some of these results are doubtful; see the notes after them.", "values": {"formation_energy_eV_per_atom": -0.223, "energy_above_hull_meV_per_atom": 276, "cohesive_energy_eV_per_atom": 4.95, "band_gap_eV": 2.3, "gap_is_direct": false, "least_direct_gap_eV": 2.7, "density_g_per_cm3": 1.73, "volume_Å3_per_atom": 9.83, "magnetic_order": "none", "covalent_groups_of_non_metals_per_formula_unit": {"C8H7N3O3S": 1}, "dimensions_of_bonding": 0, "is_polar": false, "nearest_neighbours_Å": {"C–H": 1.08, "C–O": 1.22, "C–N": 1.31, "C–C": 1.35, "N–N": 1.36, "C–S": 1.72}, "neighbours": {"C1": "2 N at 1.33 and 1.37 Å and 1 C at 1.48 Å", "C2": "3 H at 1.09 Å and 1 C at 1.48 Å", "C3": "2 C at 1.35 and 1.49 Å (123° apart) and 1 S at 1.72 Å", "C4": "1 H at 1.09 Å and 2 C at 1.35 and 1.45 Å (C–C–C 126°)", "C5": "2 N at 1.31 and 1.37 Å (110° apart) and 1 S at 1.72 Å", "C6": "3 H (1 at 1.08 and 2 at 1.09 Å) and 1 O at 1.45 Å", "C7": "2 O at 1.22 and 1.32 Å (126° apart) and 1 C at 1.49 Å", "C8": "1 O at 1.22 Å, 1 N at 1.41 Å and 1 C at 1.45 Å", "H1, H2, H3, H4, H5, H6 and H7": "1 C at 1.08 to 1.09 Å", "O1": "2 C at 1.32 and 1.45 Å (116° apart)", "O2 and O3": "1 C at 1.22 Å", "N1": "1 N at 1.36 Å and 2 C at 1.37 and 1.41 Å", "N2": "1 C at 1.33 Å and 1 N at 1.36 Å (C–N–N 103°)", "N3": "2 C at 1.31 and 1.37 Å (103° apart)", "S": "2 C at 1.72 Å (99° apart)"}, "lowest_mixture_of_other_formulas": [{"formula": "(NH4)2SO4", "space_group": "Pna2_1", "share_of_atoms": 0.438, "formation_energy_eV_per_atom": -0.92, "structure_is_from": "the Materials Project"}, {"formula": "C", "share_of_atoms": 0.354}, {"formula": "NH4CH2O2N", "space_group": "Ibam", "share_of_atoms": 0.107, "formation_energy_eV_per_atom": -0.731, "structure_is_from": "the Materials Project"}, {"formula": "N2", "space_group": "P4_2/mnm", "share_of_atoms": 0.052, "formation_energy_eV_per_atom": -0.047, "structure_is_from": "the Materials Project"}, {"formula": "(NH4)2S5", "space_group": "P2_1/c", "share_of_atoms": 0.049, "formation_energy_eV_per_atom": -0.3, "structure_is_from": "the Materials Project"}], "energy_above_that_mixture_meV_per_atom": 276}, "measured": ["The calculation began from the structure of COD 2201423 (Acta Crystallographica E, 2002, doi:10.1107/S1600536802018056).", "Measured: volume 11.04 Å³/atom (293 K, diffraction)."], "structure": {"cell": {"a": 3.811, "b": 9.999, "c": 11.886, "alpha": 104.99, "beta": 96, "gamma": 94.61}, "sites": [["C", "2i", -0.0053, 0.2421, 0.3621], ["C", "2i", -0.0037, 0.1242, 0.4162], ["C", "2i", 0.1108, 0.6323, 0.2255], ["C", "2i", 0.1258, 0.4583, 0.8576], ["C", "2i", 0.119, 0.4409, 0.339], ["C", "2i", 0.2756, 0.9226, 0.0943], ["C", "2i", 0.2559, 0.7706, 0.2143], ["C", "2i", 0.2696, 0.5946, 0.8517], ["H", "2i", 0.111, 0.0372, 0.3621], ["H", "2i", 0.1884, 0.9107, 0.002], ["H", "2i", 0.1509, 0.1572, 0.503], ["H", "2i", 0.2258, 0.4271, 0.935], ["H", "2i", 0.184, 1.0141, 0.1506], ["H", "2i", 0.273, 0.9149, 0.5763], ["H", "2i", 0.5629, 0.9291, 0.1111], ["O", "2i", 0.1192, 0.7973, 0.1171], ["O", "2i", 0.4826, 0.8459, 0.2882], ["O", "2i", 0.5067, 0.6692, 0.9219], ["N", "2i", 0.115, 0.6369, 0.7552], ["N", "2i", 0.1955, 0.7654, 0.7399], ["N", "2i", 0.1912, 0.3675, 0.4139], ["S", "2i", 0.2966, 0.6096, 0.357]], "relaxed_in": "r²SCAN+rVV10", "before_relaxation": {"source": "a measured one from the Crystallography Open Database", "space_group": "P-1", "cell": {"a": 4.03, "b": 10.287, "c": 11.962, "alpha": 104.87, "beta": 96.75, "gamma": 95.83}, "sites": [["C", "2i", 0.0011, 0.2438, 0.3576], ["C", "2i", 0.0099, 0.1272, 0.4099], ["C", "2i", 0.11, 0.6283, 0.2273], ["C", "2i", 0.1236, 0.4587, 0.8536], ["C", "2i", 0.1252, 0.4384, 0.3379], ["C", "2i", 0.234, 0.9164, 0.0996], ["C", "2i", 0.2438, 0.7655, 0.2171], ["C", "2i", 0.2641, 0.5927, 0.8493], ["H", "2i", 0.0794, 0.0522, 0.3559], ["H", "2i", 0.112, 0.9243, 0.0283], ["H", "2i", 0.1668, 0.1536, 0.4812], ["H", "2i", 0.206, 0.438, 0.916], ["H", "2i", 0.2075, 0.9915, 0.1632], ["H", "2i", 0.2108, 0.8992, 0.5739], ["H", "2i", 0.4689, 0.9167, 0.0924], ["O", "2i", 0.1037, 0.7906, 0.122], ["O", "2i", 0.458, 0.8389, 0.2893], ["O", "2i", 0.4942, 0.6646, 0.9186], ["N", "2i", 0.1111, 0.6351, 0.755], ["N", "2i", 0.1906, 0.7626, 0.7401], ["N", "2i", 0.2004, 0.3659, 0.4098], ["S", "2i", 0.3046, 0.6032, 0.3555]]}}, "notes_on_the_results": {"notes": ["Its volume ends 8% smaller than in the measured structure from which it began. The calculation leaves out thermal and zero-point expansion.", "The strongest bonds, judged by their lengths, form separate C₈H₇O₃N₃S groups, and the shortest contact between those is H–O at 2.35 Å. Between atoms other than H it is O–O at 2.95 Å.", "Started from a learned potential's guess instead, DFT ends with 14 of the 44 atoms over 0.15 Å from the places that are given, by up to 1.17 Å for H, in a cell that is strained by up to 2%. That is 57 meV lower for all 44 atoms together.", "No moments survive from a start with parallel spins.", "The band gap is indirect, from the zone-boundary point k = (−0.5, 0.5, 0.5) to Γ. The least direct gap lies at a point near k = (0.17, 0.04, −0.56). Here k is in the reciprocal axes of the conventional cell."]}, "run_times": {"relaxation_and_ground_state": ["The learned potential PET-MAD, first guess at the structure, which DFT may not use (44 atoms): 44 s on 4 vCPUs (AMD EPYC).", "r²SCAN+rVV10 single point, 2 runs (44 atoms, 20 k-points, spin-polarised): 10 to 11 s each on 16 vCPUs (AMD EPYC).", "r²SCAN+rVV10 relaxation, 7 runs (44 atoms): from 10 s (24 k-points, 2 steps) to 25 s (20 k-points, 15 steps) on 16 vCPUs (AMD EPYC), summing to 2.2 min.", "r²SCAN+rVV10 single point with band energies, 3 runs (44 atoms, 24 k-points): from 8 s (bands at 15 k-points) to 21 s (bands at 122 k-points) on 16 vCPUs, summing to 38 s.", "Together these used 54 vCPU-minutes."]}}